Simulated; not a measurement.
{"formula": "Ta2O5", "space_group": "C2", "property": "spin–orbit splittings at the band edges", "method": {"name": "r²SCAN with spin–orbit coupling", "program": "dft", "known_error": "In our tests on 11 semiconductors with no atom heavier than tellurium, r²SCAN's split-off energies were typically 5% under the measured ones (in Carrier and Wei, arXiv:cond-mat/0403409), while its gaps are usually too narrow, and its spin splittings have had only one test against measurement (Sakano et al., arXiv:1205.3005)."}, "notes": ["The bands, and so the gap, were made self-consistent with spin–orbit coupling, with no atom moved.", "Coordinates of k are in the reciprocal axes of the conventional cell.", "The remaining notes are on the crystal's structure and ground state.", "The gap in r²SCAN is typically 20 to 30% too narrow, by our tests."], "caution": "The crystal's structure or ground state is in some doubt; see the notes after the results.", "structure": {"cell": {"a": 6.028, "b": 5.129, "c": 5.768, "beta": 118.21}, "sites": [["Ta", "4c", 0.1906, 0, 0.7938], ["O", "2a", 0, 0.7608, 0], ["O", "4c", 0.0751, 0.3295, 0.8522], ["O", "4c", 0.1751, 0.9763, 0.4597]], "relaxed_in": "r²SCAN", "starting_structure": "a calculated one from the Materials Project"}, "values": {"r²SCAN_gap_without_the_coupling_eV": 2.87, "r²SCAN_gap_with_the_coupling_eV": 2.86, "valence_top_at": "Γ", "conduction_bottom_at": "near k = (0.5, 0.48, 0)", "valence_spin_splitting_meV": 0, "valence_spin_splitting_coefficient_α_eV_Å": "under 0.05", "conduction_spin_splitting_meV": 7, "conduction_spin_splitting_coefficient_α_eV_Å": 0.19}, "measured": ["Measured on Ta2O5 (phase not stated): band gap 4.0 eV (approximate).", "Measured on Ta2O5 (phase not stated): band gap 3.85 eV (crystalline).", "Measured on Ta2O5 (Amm2): band gap 4.0 eV (powder, diffuse reflectance)."], "ground_state": {"method": "r²SCAN", "program": "dft", "energy_above_hull_meV_per_atom": 413, "magnetic_order": "none"}, "notes_on_the_results": {"notes": ["Without the coupling, neither edge is a threefold level that lies clear of the other bands, so no split-off energy is given.", "Spins at the valence edge: the band's two branches lie within 1 meV of each other. Near Γ they have no splitting that is linear in k, or one with a coefficient under 0.05 eV Å.", "Spins at the conduction edge: the band's two branches lie 7.0 meV apart. The edge lies 0.021 Å⁻¹ from the zone-boundary point k = (0.5, 0.5, 0), where time reversal makes them meet, and 1.8 meV lower than the band there. Near that point they part by 2αk, with a linear coefficient α of 0.19 eV Å roughly along [2 3 3], 0.10 roughly along [3 −2 1], and next to nothing at right angles to both. The spins mix Rashba's pattern with a radial one. Their component along any one axis makes up at most 78% of their squared length, with each direction of k weighted by its splitting squared. By the same measure, Rashba's pattern makes up 32%.", "The remaining notes are on the crystal's structure and ground state.", "The crystal lies 413 meV per atom above another structure of this formula, one built by analogy with a form of Nb₂O₅, in space group C2/c."]}, "run_times": {"this_property": ["r²SCAN+SOC single point with band energies (7 atoms, 128 k-points, with a search for the band edges over many further k-points): 11 s on 16 vCPUs (AMD EPYC)."]}}